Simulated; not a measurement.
{"material": "amorphous Al₅₈Hf₂₇Si₁₅ oxynitride with 50% N", "nominal_atomic_percent": {"Al": 24.49, "Hf": 11.4, "N": 28.89, "O": 28.89, "Si": 6.33}, "how_its_cells_were_made": "The learned potential PET-MAD-S 1.6 cooled 6 melts of about 98 atoms (starting temperature 4100 to 4400 K) at 89 to 97 K/ps, with its pressure corrected to DFT's, to 45% of their starting temperature, and then to 300 K in a few ps. VASP, in r²SCAN+rVV10 without spin, then relaxed each glass's atoms and volume at 0 K. Springs kept the hot anions from pairing. So fast a quench leaves more disorder than a real glass has, and the composition may really crystallise or unmix.", "cell": "Number 1 of 6. One cell's values scatter about the glass's.", "atoms_in_the_cell": {"Al": 24, "Hf": 11, "N": 28, "O": 28, "Si": 6}, "structure": {"method": "A learned potential's quench, last relaxed in r²SCAN+rVV10 by our DFT code.", "cubic_cell_side_angstrom": 10.399, "positions_angstrom": {"Al": [[7.61, 1.89, 3.59], [10.26, 8.79, 4.05], [2.82, 6.99, 10.39], [7.3, 1.92, 6.22], [8.79, 9.61, 9.41], [5.57, 3.53, 2.4], [8.7, 9.77, 2.09], [2.57, 2.99, 4.12], [5.24, 2.76, 10.17], [7.83, 2.15, 0.92], [6.02, 6.08, 0.9], [2.23, 5.83, 5.95], [5.68, 0.01, 1.1], [9.19, 9.34, 6.66], [5.48, 10.01, 5.65], [6.19, 0.65, 8.76], [0.74, 1.49, 10.09], [2.93, 8.81, 6.48], [2.49, 3.99, 10.39], [9.35, 1.73, 7.79], [0.1, 3.79, 1.07], [3.26, 9.88, 9.1], [3.33, 0.94, 0.84], [1.23, 3.59, 7.9]], "Hf": [[1.49, 0.84, 5.79], [7.46, 4.2, 9.07], [3.63, 8.49, 3.25], [0.97, 8.82, 0.85], [5.02, 6.89, 5.65], [1.3, 5.84, 3.01], [0.3, 6.92, 8.05], [5.78, 7.89, 8.59], [10.24, 3.83, 5.26], [4.64, 2.82, 6.69], [6.83, 7.74, 3.03]], "N": [[7.03, 9.4, 8.99], [3.94, 5.48, 6.78], [1.09, 7.32, 9.8], [8.79, 1.24, 2.33], [0.36, 9.89, 2.65], [9.94, 4.61, 2.8], [6.97, 2.08, 9.72], [0.45, 2.24, 6.89], [4.14, 0.07, 2.32], [7.25, 3.78, 3.2], [8.5, 5.09, 5.5], [0.76, 5.07, 6.94], [4.69, 0.47, 9.93], [1.81, 4.59, 4.55], [5.44, 8.58, 4.34], [8.58, 3.86, 0.62], [3.4, 5.42, 9.74], [1.95, 0.08, 10.35], [6.11, 1.77, 1.82], [2.36, 7.57, 1.79], [5.4, 3.79, 8.54], [7.58, 6.21, 1.88], [6.2, 0.93, 4.43], [0.95, 1.95, 4.05], [5.7, 1.11, 7.02], [0.89, 3.29, 9.68], [4.2, 2.81, 3.34], [4.75, 8.66, 6.88]], "O": [[9.33, 9.09, 0.57], [6.4, 6.23, 9.59], [8.58, 2.33, 5.01], [8.38, 0.49, 6.92], [2.47, 10.19, 7.53], [0.03, 9.78, 5.51], [2.8, 9.64, 4.9], [6.25, 3.54, 5.69], [8.9, 7.67, 6.22], [1.82, 7.49, 6.8], [3.08, 2.1, 5.64], [9.6, 0.91, 9.37], [6.96, 9.41, 1.7], [8.54, 8.75, 3.57], [9.84, 8.88, 8.21], [8.18, 3.02, 7.57], [3.23, 6.91, 4.6], [6.64, 6.67, 6.98], [0.65, 2.01, 1.41], [1.71, 4.62, 1.4], [0.46, 7.21, 4.07], [8.76, 5.84, 8.18], [5.12, 7.32, 1.85], [3.54, 2.65, 0.44], [3.9, 8.23, 9.53], [6.23, 5.92, 4.35], [5.58, 4.33, 0.88], [3.02, 3.39, 8.01]], "Si": [[8.21, 6.27, 6.67], [7.11, 4.58, 4.72], [5.03, 1.3, 3.21], [0.14, 1.19, 2.76], [4.0, 4.81, 8.33], [8.37, 4.77, 2.14]]}}, "density": {"method": "The volume that VASP's r²SCAN+rVV10 gave after the learned potential's quench.", "known_error": "It was 4% from the measured density (root mean square) in 45 oxide glasses and dense films.", "g_per_cm3": 5.35}, "thermal_conductivity": {"method": "Calculated by the harmonic theory of Allen and Feldman, in r²SCAN+rVV10 without spin, by our plane-wave PAW DFT code. That relaxed the cell's atoms again at its volume, to 0.003 eV/Å, and found its force constants by perturbation theory, at 500 eV and Γ. They were interpolated to 4×4×4 wavevectors, with the long-ranged forces of the Born charges. A mode's diffusivity sums its couplings to the others by the heat flux, and we gave that sum's delta function a Gaussian's standard deviation of 1.5 meV, which is four spacings of the lower half of the modes. The modes have Bose–Einstein statistics, and the structure is frozen at every temperature. Anharmonicity, the long free paths of sound waves, any electrons' heat and a film's interfaces are left out.", "known_error": "It usually reads low, and it failed its check on films. For about 55 bulk oxide glasses at room temperature, it gave a median 0.8 of the measured value, and 0.65 to 1.1 for eight in ten. About a quarter of those were measured as diffusivities, which we multiplied by our own heat capacities. For 19 oxide and nitride films the median was 0.8 too, but that range was 0.5 to 1.6, and it predicted the changes between one laboratory's films no better than assuming none. In–Zn and In–Ga–Zn oxides read 0.45 to 0.75, and no oxide of Hf or Zr could be checked. Other temperatures are nearly unchecked, and the cold values can be much lower still, as Si₃N₄'s was at 100 K.", "at_300_k_w_per_m_k": 0.89, "along_x_y_and_z_at_300_k_w_per_m_k": [0.876, 0.839, 0.955], "by_temperature_w_per_m_k": {"100 K": 0.357, "150 K": 0.541, "200 K": 0.689, "250 K": 0.804, "300 K": 0.89, "400 K": 1.0, "500 K": 1.07, "600 K": 1.11}}, "dielectric_response": {"method": "Perturbation theory in r²SCAN+rVV10 by our DFT code, on a shifted 2×2×2 mesh, with the ions' part from the harmonic modes at Γ. One soft mode can dominate that part in a cell.", "known_error": "These weren't themselves checked against measurements. In 356 oxide cells both constants were a median 2% above those of a method in VASP, whose static constant erred by about 25% against measured oxides. That one was 1.6 to 1.8 times too high for five of nine films with much La or Zr, and only 0.4 to 0.6 of the four highest measured constants, those of Nb₂O₅, SrTa₂O₆, LaLuO₃ and a bismuth borate.", "electronic_dielectric_constant": 4.23, "static_dielectric_constant": 14.3, "mean_born_charges_e": {"Al": 2.78, "Hf": 4.64, "N": -2.65, "O": -2.24, "Si": 3.23}}, "run_times": ["r²SCAN+rVV10 relaxation, perturbation theory with a field and Allen–Feldman sums in our DFT code (97 atoms): 414 s on 16 vCPUs (AMD EPYC)."]}